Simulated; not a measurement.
{"formula": "Ni4GaGe3", "space_group": "Cm", "property": "Bader charges", "method": {"name": "r²SCAN, with Bader's analysis of the density", "program": "our DFT code", "known_error": "In our tests on over 100 crystals, our DFT code's and VASP's mean charges of an element differed by 0.01 e in the median, and by about 0.3 e at most, in perchlorates, where our DFT code's match a calculation with all the electrons."}, "notes": ["Sites are numbered by element in the order of the structure's list, and are given only where an element's atoms differ by 0.05 e or more.", "A Bader charge is not an oxidation state: in a salt it's usually smaller, and in an alloy it also counts how the atoms share the space.", "Our own script averages the atoms' charges, and gives any maximum of the density on a bond between two like atoms of a non-metal or metalloid to those atoms.", "Electrons between the atoms, as in an electride, count as an atom's unless the density has a maximum there."], "caution": "The crystal's structure or ground state is in some doubt; see the notes after the results.", "structure": {"cell": {"a": 11.599, "b": 3.822, "c": 4.865, "beta": 101.68}, "sites": [["Ni", "2a", 0, 0, 0], ["Ni", "2a", -0.0001, 0, 0.5012], ["Ni", "2a", 0.2036, 0, 0.8308], ["Ni", "2a", 0.7912, 0, 0.1696], ["Ga", "2a", 0.4253, 0, 0.206], ["Ge", "2a", 0.1851, 0, 0.3267], ["Ge", "2a", 0.5682, 0, 0.792], ["Ge", "2a", 0.8138, 0, 0.6768]], "relaxed_in": "r²SCAN", "starting_structure": "a calculated one from the Alexandria database"}, "values": {"mean_charges_e": {"Ni": -0.22, "Ga": 0.44, "Ge": 0.14}, "charges_of_unlike_sites_e": {"Ni1": -0.26, "Ni2": -0.19, "Ni3": -0.19, "Ni4": -0.23}, "mean_basin_volumes_Å3": {"Ni": 11.7, "Ga": 13.0, "Ge": 15.3}}, "ground_state": {"method": "r²SCAN", "program": "our DFT code", "energy_above_hull_meV_per_atom": 26, "magnetic_order": "none"}, "notes_on_the_results": {"notes": ["The remaining notes are on the crystal's structure and ground state.", "Another structure of this formula, one from the Materials Project in space group Pmc2_1, lies 5 meV per atom below the crystal."]}, "run_times": {"this_property": ["Our DFT code, r²SCAN single point with Bader charges (8 atoms, 972 k-points): 30 s on 16 vCPUs (AMD EPYC)."]}}